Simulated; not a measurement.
{"formula": "La3Ni", "space_group": "Pnma", "property": "relaxed structure and ground state", "method": {"name": "r²SCAN", "program": "dft", "in_general": "The crystal is relaxed with density functional theory in a plane-wave PAW code, using r²SCAN, a meta-GGA functional, with spin. DFT starts from a learned potential's guess (PET-MAD or PET-OMat) where that lies near the starting structure, and from the starting structure too where the guess goes far. A few collinear magnetic orders are tried wherever a moment survives, and the relaxation keeps the starting symmetry unless such an order lowers it. All this is at 0 K, for perfectly ordered crystals, without zero-point energy, spin–orbit coupling, a Hubbard U or long-range dispersion forces."}, "structure": {"cell": {"a": 7.104, "b": 10.273, "c": 6.686}, "sites": [["La", "4c", 0.0429, 0.25, 0.1433], ["La", "8d", 0.1615, 0.0695, 0.6754], ["Ni", "4c", 0.379, 0.25, 0.9331]], "relaxed_in": "r²SCAN", "starting_structure": "a calculated one from the Materials Project", "before_relaxation": {"space_group": "Pnma", "cell": {"a": 7.111, "b": 10.253, "c": 6.682}, "sites": [["La", "4c", 0.0423, 0.25, 0.1447], ["La", "8d", 0.1628, 0.0697, 0.6754], ["Ni", "4c", 0.3789, 0.25, 0.9331]]}}, "values": {"volume_Å3_per_atom": 30.5, "density_g_per_cm3": 6.47, "formation_energy_eV_per_atom": -0.167, "cohesive_energy_eV_per_atom": 4.28, "band_gap_eV": 0.0, "magnetic_order": "ferromagnetic", "net_spin_moment_μB_per_formula_unit": 0.37, "largest_atomic_spin_moment_μB": 0.04}, "notes_on_the_results": {"notes": ["Relaxed La₃Ni: space group Pnma, 16 atoms in the primitive cell, 30.50 Å³ per atom, 6.47 g/cm³", "Neighbours: La1 has 2 Ni at 2.77 and 3.06 Å (143° apart) and 10 La at 3.73 to 3.91 Å. La2 has 3 Ni (1 at 2.83, 1 at 2.97 and 1 at 3.67 Å, the nearest two 96° apart) and 10 La at 3.58 to 3.91 Å. Ni has 8 La (6 at 2.77 to 3.06 and 2 at 3.67 Å).", "Formation energy: −0.167 eV per atom, from double hcp La (space group P6_3/mmc) and ferromagnetic fcc Ni (space group Fm-3m).", "Cohesive energy: 4.28 eV per atom, from free atoms. The elements' own are La 3.93, Ni 4.65. The calculated values leave out spin–orbit coupling, which lowers the cohesive energy of this crystal by 0.08 eV per atom, to 4.20. That estimate has only the changes in the elements' own cohesive energies.", "Magnetism: undecided, since the lowest states are too close to rank with confidence. One has no moments, and the results here are for another, which is ferromagnetic, with a net moment of 0.37 μB per formula unit (μ₀M = 0.036 T). The moments within atomic spheres, whose radii are about 0.4 of each atom's shortest bond and so grow with it, are La1 0.04, La2 0.03 μB. DFT often gives a metal weak moments that the real one lacks, so these may not be real.", "No state is clearly lower than this one, of those found from 11 collinear starts. On the structure relaxed from parallel spins, rougher runs with fewer k-points give the states these energies in meV per La: parallel, 0; no moments, +2.8. With each relaxed and with the full k-points, the best other state lies 0.2 meV per La higher. Most of the moment lies outside the spheres of the atoms that count as magnetic, so these energies aren't couplings between those atoms' spins, and aren't counted as such. One rougher run, whose opposed spins are slight within the atomic spheres, ended 1.0 meV per La above parallel spins, and isn't counted among the other states.", "Band gap (r²SCAN): none, so it is a metal. The density of states at the Fermi level, averaged over about 0.1 eV, is 1.08 per eV per atom. Its spin polarisation is 12%, in favour of the majority spin."]}, "run_times": {"this_calculation": ["r²SCAN single point, 9 runs (16 atoms): from 42 s (72 k-points, light settings) to 9.4 min (72 k-points, spin-polarised, light settings) on 4 vCPUs, summing to 23 min.", "r²SCAN single point, 5 runs (16 atoms, spin-polarised): from 26 s (72 k-points, light settings) to 76 s (200 k-points) on 16 vCPUs (AMD EPYC), summing to 4.6 min.", "r²SCAN relaxation, 2 runs (16 atoms, 90 k-points): 36 s (6 steps) and 3.4 min (spin-polarised, 12 steps) on 16 vCPUs (AMD EPYC).", "r²SCAN single point with band energies (16 atoms, 200 k-points, bands at 110 k-points, spin-polarised): 2.5 min on 16 vCPUs (AMD EPYC).", "Together these used 4.4 vCPU-hours."]}}